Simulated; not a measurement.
{"material": "amorphous SiO₂/largely crystalline HfO₂ with an oxide layer of 75% Ag and 25% Mg", "family": "dipole layers between amorphous silica and largely crystalline hafnia", "design": {"dopant": "Mg", "codopant": "Ag", "share": 75}, "added_cations_1e14_per_cm2": {"Ag": 5.44, "Mg": 1.81}, "method": "Learned potentials made this structure. NEP89 quenched the two films, and PET-MAD relaxed them, and then, with every mass set to 25 u, melted the middle of the stack at 5000 K, held it at 3200 K for 4.5 ps, cooled it to 1400 K in 9 ps and then to 100 K, and relaxed it. r²SCAN at 500 eV (PAW, Γ point, dipole correction) then relaxed it for up to 12 steps, towards 0.12 eV/Å. Atoms tagged 0 stayed where the potentials put them, and those tagged 2 moved as one body. The undoped stacks' and crystalline oxides' values were calculated beforehand in the DFT code, with the same PAW files. A threshold shift is the vacuum step of a blank, which is the same stack with a layer of HfO₂, less this stack's.", "check_against_measurements": "This method missed its check: for six elements, differences between mean shifts were 0.32 V off, where 0.25 was allowed and predicting no change gives 0.44. That supports a large change's direction, and not its size. The other quantities are unchecked. No measured shift was compared for Ag.", "limits": "There is no silicon channel, gate metal or fixed charge, and the layer was put at the interface by hand. The potentials have no explicit long-range electrostatics. PET-MAD's energies favour large dipoles more than r²SCAN's do, so it probably exaggerates differences between layers. The slab's free faces can set its gap. The melt's height is fixed by an assumed volume for each oxide, which the added thickness mostly repeats.", "note": "This is one small glass. Its step scatters from glass to glass by 0.6 to 1.2 V, depending on the layer, so only the mean of many is a prediction. A state's shares are as the DFT code divides it among the atoms, and another division would give other shares.", "zero_of_the_shifts": "The blank only adds HfO₂ to HfO₂, which should shift nothing, yet its vacuum step lies 0.26 ± 0.05 V from that of the stack with no layer, for an unknown cause. So the zero of these shifts is unsure by about that much, and those from the blank were mostly more negative than the measured ones.", "threshold_shift_of_all_cells_V": {"mean": -0.831, "standard_error": 0.078, "cells": 123, "mean_from_the_stack_with_no_layer": -0.569}, "r2SCAN": {"vacuum_step_hafnia_less_silica_eV": -1.182, "slab_gap_eV": 2.311, "highest_filled_state_shares": {"O": 0.43, "Si": 0.01, "Hf": 0.02, "Mg": 0.0, "Ag": 0.54}, "lowest_empty_state_shares": {"O": 0.43, "Si": 0.03, "Hf": 0.05, "Mg": 0.01, "Ag": 0.49}, "threshold_shift_V": -0.52, "largest_force_left_eV_per_angstrom": 0.114, "dopants": {"Ag": {"effective_coordination_number": 2.37, "oxygen_bond_angstrom": 2.209, "share_of_its_oxygens_on_Si": 0.56, "share_of_its_oxygens_on_Hf": 0.44}, "Mg": {"effective_coordination_number": 4.28, "oxygen_bond_angstrom": 2.046, "share_of_its_oxygens_on_Si": 0.38, "share_of_its_oxygens_on_Hf": 0.62}}, "Si_O_Si_bridges": 43, "oxygens_on_one_Si": 10, "O_O_bonds": 0}, "structure_from_the_learned_potentials": {"cell_angstrom": [10.5, 10.5, 28.0], "elements": "O O O O O Si Si Si Si O Si Si O O O O O O O O Si Si O O Si Si O O O O Si O O Si Si O O Si O O Si Si Si Si O Si O O O O O O Si Si O O O Si O O O O O Si O O O O O Si O O Hf O Hf Hf Hf Hf O O O O O O O O O O O Hf O O O O O O O O O O O O O O Hf Hf Hf O O O O O Hf Hf Hf O O O O O Hf Hf Hf Hf Hf Hf O Hf O Hf Hf O O O O O Hf Hf O O Hf O O O O Mg Ag Ag O Mg Ag Ag Ag O O O Ag", "tags": "0110100111100100111001010110001111000011111110111000011100000000001110012211112111212112212221211212122112122121212112121221222211221111212221121111111111111", "positions_angstrom": [[1.5, 6.109, 8.362], [0.35, 1.924, 10.851], [10.134, 8.353, 12.455], [9.453, 1.032, 5.035], [0.257, 5.913, 11.538], [4.208, 8.184, 6.04], [9.647, 2.476, 5.83], [0.918, 4.744, 12.419], [0.426, 7.514, 11.342], [3.633, 9.366, 10.15], [8.26, 4.537, 9.191], [3.072, 6.487, 8.228], [7.533, 4.379, 7.731], [10.115, 3.846, 12.861], [8.498, 3.562, 5.416], [2.8, 2.696, 7.354], [2.384, 1.811, 9.603], [0.69, 1.419, 13.314], [4.561, 7.691, 12.032], [9.347, 2.106, 7.393], [7.524, 4.675, 6.145], [9.845, 2.301, 13.329], [7.769, 8.031, 7.473], [3.067, 1.488, 11.945], [6.704, 9.218, 7.503], [0.008, 6.588, 8.634], [4.873, 0.208, 13.329], [3.265, 4.152, 5.27], [8.193, 6.123, 5.76], [9.105, 8.671, 5.233], [1.913, 2.246, 11.071], [5.453, 2.576, 12.531], [9.046, 0.587, 9.58], [4.652, 1.241, 12.095], [9.963, 10.041, 5.546], [0.976, 9.902, 5.027], [5.645, 8.907, 6.318], [2.952, 1.328, 8.218], [5.052, 2.109, 15.168], [9.503, 2.297, 14.913], [4.504, 0.554, 14.907], [3.464, 7.916, 10.892], [9.284, 1.839, 10.589], [5.512, 3.26, 14.028], [9.678, 5.245, 8.886], [2.338, 2.895, 5.797], [8.746, 1.687, 12.18], [3.611, 6.747, 9.743], [7.452, 5.353, 10.284], [3.351, 7.867, 7.393], [0.69, 3.065, 5.665], [9.98, 10.101, 7.168], [4.397, 5.188, 5.908], [4.898, 10.198, 9.604], [5.973, 9.177, 8.97], [5.237, 9.976, 15.794], [5.934, 4.643, 5.705], [2.359, 10.478, 5.642], [3.961, 5.355, 7.476], [3.424, 9.337, 5.22], [2.252, 0.192, 7.274], [2.692, 1.472, 5.047], [4.458, 0.77, 8.482], [8.807, 7.499, 6.366], [10.143, 7.243, 7.23], [4.354, 6.725, 5.293], [10.402, 7.707, 9.812], [8.575, 3.101, 9.916], [5.474, 0.578, 10.856], [9.003, 0.622, 7.95], [7.481, 0.161, 7.52], [1.974, 7.928, 11.49], [3.829, 4.876, 22.545], [4.979, 3.126, 22.969], [0.253, 9.815, 17.605], [2.848, 4.965, 15.121], [0.238, 6.516, 17.34], [9.798, 8.568, 14.395], [10.229, 3.135, 22.973], [3.726, 10.237, 18.596], [6.907, 6.605, 19.266], [1.887, 5.282, 17.008], [2.537, 3.133, 22.92], [7.018, 3.738, 14.318], [5.299, 4.877, 21.156], [1.507, 3.198, 19.36], [8.95, 10.403, 18.193], [5.298, 8.378, 21.153], [10.225, 10.134, 22.968], [7.86, 1.479, 18.84], [7.784, 10.133, 22.919], [7.826, 8.382, 20.961], [5.3, 1.38, 21.15], [1.929, 3.798, 11.546], [2.534, 10.13, 22.916], [1.31, 10.033, 19.355], [6.5, 4.723, 17.266], [2.578, 1.385, 20.961], [1.683, 5.459, 13.634], [2.576, 8.384, 20.956], [0.068, 10.039, 15.547], [4.976, 10.129, 22.966], [4.974, 6.627, 22.968], [4.423, 4.407, 14.078], [7.765, 8.56, 18.769], [1.164, 10.135, 21.443], [1.246, 1.445, 15.261], [7.827, 4.881, 20.964], [10.225, 6.631, 22.969], [4.014, 6.681, 18.704], [7.782, 6.635, 22.919], [7.215, 1.982, 16.991], [6.418, 3.129, 21.444], [2.612, 4.8, 18.834], [1.168, 3.135, 21.445], [6.702, 10.171, 19.361], [9.235, 5.262, 17.496], [7.829, 1.384, 20.962], [9.062, 3.012, 18.952], [7.786, 3.132, 22.92], [5.586, 6.513, 17.412], [3.827, 8.378, 22.542], [9.077, 8.382, 22.547], [7.914, 4.635, 18.859], [6.414, 6.629, 21.444], [9.08, 4.881, 22.548], [2.533, 6.634, 22.912], [3.832, 1.379, 22.544], [1.704, 8.33, 17.301], [2.614, 1.448, 18.798], [6.415, 10.13, 21.443], [0.048, 8.384, 21.157], [6.486, 3.086, 19.329], [2.132, 3.153, 15.331], [6.726, 8.082, 17.161], [1.357, 6.485, 19.278], [9.081, 1.384, 22.548], [2.9, 8.474, 18.907], [0.05, 1.388, 21.157], [2.578, 4.879, 20.959], [1.162, 6.633, 21.44], [1.244, 1.147, 17.339], [3.753, 3.074, 18.179], [0.048, 4.883, 21.155], [9.664, 8.05, 18.16], [8.127, 3.318, 15.853], [7.439, 10.42, 12.885], [6.059, 6.605, 11.078], [2.91, 0.412, 15.061], [5.557, 2.94, 17.469], [3.653, 8.452, 15.914], [7.577, 4.6, 12.341], [5.837, 8.079, 13.807], [10.354, 7.058, 15.456], [7.888, 8.816, 14.376], [4.267, 6.32, 15.922], [7.462, 10.463, 15.914]]}, "structure_after_r2SCAN": {"cell_angstrom": [10.5, 10.5, 28.0], "elements": "O O O O O Si Si Si Si O Si Si O O O O O O O O Si Si O O Si Si O O O O Si O O Si Si O O Si O O Si Si Si Si O Si O O O O O O Si Si O O O Si O O O O O Si O O O O O Si O O Hf O Hf Hf Hf Hf O O O O O O O O O O O Hf O O O O O O O O O O O O O O Hf Hf Hf O O O O O Hf Hf Hf O O O O O Hf Hf Hf Hf Hf Hf O Hf O Hf Hf O O O O O Hf Hf O O Hf O O O O Mg Ag Ag O Mg Ag Ag Ag O O O Ag", "tags": "0110100111100100111001010110001111000011111110111000011100000000001110012211112111212112212221211212122112122121212112121221222211221111212221121111111111111", "positions_angstrom": [[1.5, 6.109, 8.362], [0.324, 1.728, 10.922], [10.05, 7.995, 12.533], [9.453, 1.032, 5.035], [0.302, 5.679, 11.469], [4.208, 8.184, 6.04], [9.647, 2.476, 5.83], [0.831, 4.529, 12.459], [0.396, 7.299, 11.363], [3.553, 9.302, 10.088], [8.262, 4.481, 9.202], [3.072, 6.487, 8.228], [7.533, 4.379, 7.731], [10.043, 3.608, 12.879], [8.498, 3.562, 5.416], [2.8, 2.696, 7.354], [2.374, 1.782, 9.614], [0.401, 1.038, 13.406], [4.518, 7.649, 11.977], [9.347, 2.106, 7.393], [7.524, 4.675, 6.145], [9.685, 2.087, 13.385], [7.769, 8.031, 7.473], [2.949, 1.201, 11.99], [6.704, 9.218, 7.503], [-0.008, 6.549, 8.624], [4.797, 0.014, 13.451], [3.265, 4.152, 5.27], [8.193, 6.123, 5.76], [9.105, 8.671, 5.233], [1.883, 2.066, 11.11], [5.254, 2.411, 12.645], [9.027, 0.531, 9.569], [4.544, 1.029, 12.199], [9.963, 10.041, 5.546], [0.976, 9.902, 5.027], [5.645, 8.907, 6.318], [2.952, 1.328, 8.218], [4.83, 1.936, 15.266], [9.239, 2.106, 14.933], [4.328, 0.359, 15.004], [3.402, 7.865, 10.865], [9.263, 1.756, 10.605], [5.289, 3.107, 14.137], [9.655, 5.211, 8.853], [2.338, 2.895, 5.797], [8.613, 1.582, 12.145], [3.61, 6.696, 9.738], [7.425, 5.209, 10.338], [3.351, 7.867, 7.393], [0.69, 3.065, 5.665], [9.98, 10.101, 7.168], [4.397, 5.188, 5.908], [4.839, 10.15, 9.601], [5.949, 9.17, 8.959], [5.058, 9.947, 16.066], [5.934, 4.643, 5.705], [2.359, 10.478, 5.642], [3.961, 5.355, 7.476], [3.424, 9.337, 5.22], [2.252, 0.192, 7.274], [2.692, 1.472, 5.047], [4.458, 0.77, 8.482], [8.807, 7.499, 6.366], [10.143, 7.243, 7.23], [4.354, 6.725, 5.293], [10.343, 7.594, 9.86], [8.65, 3.048, 9.898], [5.376, 0.438, 10.933], [9.003, 0.622, 7.95], [7.481, 0.161, 7.52], [1.92, 7.81, 11.488], [3.39, 4.274, 22.616], [4.54, 2.523, 23.04], [-0.107, 9.262, 17.642], [2.508, 4.624, 15.236], [-0.222, 5.936, 17.399], [9.568, 8.119, 14.439], [9.79, 2.532, 23.044], [3.299, 9.581, 18.684], [6.506, 6.02, 19.35], [1.455, 4.732, 17.092], [2.098, 2.53, 22.991], [6.788, 3.615, 14.409], [4.861, 4.274, 21.226], [1.114, 2.579, 19.431], [8.55, 9.843, 18.169], [4.86, 7.776, 21.224], [9.787, 9.532, 23.039], [7.514, 0.928, 18.913], [7.345, 9.53, 22.99], [7.387, 7.78, 21.032], [4.861, 0.777, 21.221], [1.914, 3.583, 11.684], [2.095, 9.527, 22.987], [0.864, 9.461, 19.417], [6.019, 4.211, 17.354], [2.139, 0.782, 21.032], [1.454, 5.274, 13.739], [2.138, 7.781, 21.027], [-0.161, 9.562, 15.569], [4.537, 9.526, 23.037], [4.535, 6.024, 23.039], [4.143, 4.196, 14.216], [7.373, 8.015, 18.838], [0.726, 9.532, 21.514], [1.017, 1.025, 15.319], [7.388, 4.278, 21.035], [9.786, 6.029, 23.04], [3.567, 6.049, 18.876], [7.343, 6.033, 22.99], [7.056, 1.685, 17.076], [5.979, 2.526, 21.514], [2.183, 4.204, 18.906], [0.729, 2.533, 21.516], [6.329, 9.627, 19.428], [8.779, 4.576, 17.443], [7.39, 0.782, 21.033], [8.672, 2.471, 19.241], [7.347, 2.53, 22.991], [5.168, 5.978, 17.591], [3.388, 7.775, 22.613], [8.638, 7.779, 22.618], [7.473, 4.017, 18.938], [5.975, 6.026, 21.515], [8.641, 4.279, 22.619], [2.094, 6.031, 22.983], [3.393, 0.776, 22.615], [1.25, 7.723, 17.38], [2.257, 0.856, 18.88], [5.976, 9.528, 21.514], [-0.39, 7.781, 21.228], [6.072, 2.491, 19.377], [1.84, 2.771, 15.326], [6.304, 7.541, 17.26], [0.881, 5.864, 19.351], [8.642, 0.781, 22.619], [2.434, 7.839, 18.972], [-0.389, 0.785, 21.228], [2.139, 4.276, 21.03], [0.724, 6.03, 21.511], [0.942, 0.582, 17.374], [3.37, 2.48, 18.243], [-0.391, 4.28, 21.226], [9.246, 7.473, 18.238], [7.941, 3.176, 15.977], [7.501, 10.28, 12.944], [6.043, 6.518, 11.07], [2.736, 0.129, 15.063], [5.199, 2.39, 17.439], [3.869, 8.157, 16.036], [7.384, 4.425, 12.416], [5.767, 7.899, 13.69], [9.895, 6.569, 15.542], [7.691, 8.582, 14.389], [3.788, 5.999, 16.136], [7.359, 10.316, 15.829]]}, "run_times": ["melt and quench of 2 cells with the learned potential PET-MAD, 64 runs (157 atoms): 2,581 to 6,597 s each on 4 vCPUs (AMD EPYC, Intel Xeon).", "r²SCAN relaxation, 125 runs (157 atoms): 120 to 1,118 s each on 16 vCPUs (AMD EPYC, Intel Xeon).", "HSE06 single point, 4 runs (157 atoms): 373 to 488 s each on 16 vCPUs (AMD EPYC)."]}